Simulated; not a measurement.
{"formula": "Cs2SrV4O12", "space_group": "P4/mmm", "property": "large polarons", "method": {"name": "r²SCAN, by Fröhlich's model and Feynman's solution of it, from the band masses, the Born charges and the vibrations at Γ", "program": "dft", "known_error": "In our tests on six simple semiconductors and halides, the electrons' coupling lay within 20% of the value that follows from measurements in five (listed by Devreese, arXiv:cond-mat/0004497) and was half of it in CuCl (whose measured phonon we took from memory), and holes, edges of d or f bands and compounds of Pb, Bi or Po weren't tested."}, "notes": ["Masses are in electron masses, at the polar phonons' energy from each band edge, and α is the Fröhlich coupling. The model leaves out short-range forces, which can trap a carrier whatever its α.", "The remaining notes are on the crystal's structure and ground state.", "In a chromate or an alkali metal's vanadate, the gap in r²SCAN can be too wide, as four were by 15 to 23% in our tests."], "caution": "Some of these results are doubtful; see the notes after them.", "values": {"electron_frohlich_coupling": 6.01, "electron_polaron_binding_meV": null, "electron_polaron_mass_m_e": null, "hole_frohlich_coupling": 6.65, "hole_polaron_binding_meV": null, "hole_polaron_mass_m_e": null, "mean_longitudinal_polar_phonon_meV": 42}, "structure": {"cell": {"a": 7.922, "c": 5.612}, "sites": [["Cs", "2e", 0, 0.5, 0.5], ["Sr", "1b", 0, 0, 0.5], ["V", "4j", 0.2773, 0.2773, 0], ["O", "4n", 0.2371, 0.5, 0], ["O", "8r", 0.1938, 0.1938, 0.2402]], "relaxed_in": "r²SCAN", "starting_structure": "a measured one from the Crystallography Open Database"}, "ground_state": {"method": "r²SCAN", "program": "dft", "energy_above_hull_meV_per_atom": 0, "magnetic_order": "none"}, "notes_on_the_results": {"notes": ["ε∞ is 3.10 and ε₀ is 7.53, and 1/ε∞ − 1/ε₀, as a mean over directions, is 0.190. The longitudinal polar modes that screen most lie between 21 and 125 meV. One mean stands for them only roughly.", "Electrons, at M: the conductivity mass is 2.5, and α uses ⟨√m⟩² = 2.5. Summed over the polar modes, α is 6.01, and with a mean phonon of 42 meV the length √(ħ/2mω) is 6.0 Å. The polaron is bound by 280 meV, and its mass is 17. The polaron's binding and mass count as no value, since so strongly coupled a carrier may well trap itself and hop, which a large polaron's model doesn't describe.", "Holes, at M: the conductivity mass is 3.0, and α uses ⟨√m⟩² = 3.1. Summed over the polar modes, α is 6.65, and with a mean phonon of 42 meV the length √(ħ/2mω) is 5.4 Å. The polaron is bound by 319 meV, and its mass is 41. The polaron's binding and mass count as no value, since so strongly coupled a carrier may well trap itself and hop, which a large polaron's model doesn't describe."]}, "run_times": {"this_property": ["r²SCAN DFPT Γ-point phonons, permittivity and Born charges with their ground state (19 atoms, 24 k-points, further k-points of its own for the field's response): 23 s on 16 vCPUs (AMD EPYC).", "r²SCAN single point with band energies (19 atoms, 24 k-points, bands at 49 k-points): 8 s on 16 vCPUs (AMD EPYC).", "Together these used 8.3 vCPU-minutes."]}}